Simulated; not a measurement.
{"formula": "BaPtO3", "space_group": "P6_3mc", "property": "surface energy and band edges", "of": {"face": "(1 1 -2 0)", "termination": "O, with BaPtO at 1.28 Å beneath it as cut"}, "method": {"name": "r²SCAN on a slab, with HSE06 for the band edges that are marked so", "program": "dft", "known_error": "In our tests on ten faces, ionisation energies were on average 0.4 eV off in HSE06 and 0.8 in r²SCAN, and up to 1.1 and 1.7 too low (MgO), and seven faces' affinities 0.3 and 0.4 eV off on average, and up to 0.9 and 1.2; the surface energy is untested."}, "notes": ["The band edges are the crystal's own, and leave out the face's states in the gap.", "The cut breaks 21.9 Ba–O (2.76 to 2.94 Å) bonds per nm², for the two new faces together.", "The slab is bare and stoichiometric. A learned potential (PET-OMat) chose its cut and starting positions, from which r²SCAN relaxed it, with its middle held. A reconstruction may have been missed.", "The remaining notes are on the crystal's structure and ground state.", "In our tests on compounds of Rh, Ir, Pd, Pt or Au with oxygen or a halogen, the gap in r²SCAN was typically 30 to 50% narrower than HSE06's, which may itself be too wide.", "With spin–orbit coupling a gap in r²SCAN is usually too narrow, so it needn't be nearer the real one than the gap without."], "caution": "Some of these results are doubtful; see the notes after them.", "structure": {"cell": {"a": 5.703, "c": 5.557}, "sites": [["Ba", "2b", "1/3", "2/3", 0], ["Pt", "2a", 0, 0, 0.1271], ["O", "6c", 0.1502, 0.8498, 0.3757]], "relaxed_in": "r²SCAN", "starting_structure": "a calculated one from the Alexandria database", "slab": {"atoms": 60, "thickness_A": 17.1, "surface_cell": {"a": 5.56, "b": 9.88, "gamma": 90.0}}}, "values": {"surface_energy_J_per_m2": 0.78, "ionisation_energy_eV": 5.24, "electron_affinity_eV": 2.84, "ionisation_energy_hse06_eV": 6.19, "electron_affinity_hse06_eV": 2.46, "gap_at_face_eV": 1.78, "filled_surface_states_above_valence_top_eV": 0.62, "tensile_surface_stress_averaged_over_directions_N_per_m": -0.2, "outer_atoms_move_out_from_slab_middle_A": {"O": -0.15}}, "ground_state": {"method": "r²SCAN", "program": "dft", "energy_above_hull_meV_per_atom": 23, "magnetic_order": "none"}, "notes_on_the_results": {"notes": ["The surface stress isn't converged with thickness: a thinner slab gives -0.4 N/m.", "The values leave out spin–orbit coupling, which takes the crystal's gap from 2.40 to 2.23 eV, and can move both band edges.", "The remaining notes are on the crystal's structure and ground state.", "The crystal lies 23 meV per atom above another structure of this formula, one built by analogy with a form of BaMnO₃, in space group P6_3cm."]}, "run_times": {"this_property": ["The learned potential PET-OMat, first guess at the structure, which DFT may not use (10 atoms): 9 s on 4 vCPUs (Intel Xeon).", "The learned potential PET-OMat, screening and relaxations of candidate slabs, 3 runs (at most 128 atoms): from 90 s (1 face) to 4.8 min (12 faces) on 16 vCPUs, summing to 8.1 min.", "r²SCAN relaxation in a fixed cell (30 atoms, 9 k-points, cell with vacuum, 5 steps): 68 s on 4 vCPUs (Intel Xeon Platinum 8488C).", "r²SCAN relaxation in a fixed cell (50 atoms, 9 k-points, cell with vacuum, 4 steps): 4 s on one H100 GPU.", "r²SCAN single point, 3 runs: from 13 s (10 atoms, 80 k-points) to 60 s (50 atoms, 16 k-points, cell with vacuum) on 4 vCPUs, summing to 2.2 min.", "r²SCAN single point with band energies (50 atoms, 16 k-points, bands at 28 k-points, cell with vacuum): 5 s on one H100 GPU.", "r²SCAN single point with band energies (10 atoms, 4×4×4 k-mesh, bands at 1 k-point): 13 s on 4 vCPUs (Intel Xeon Platinum 8259CL).", "HSE06 single point with band energies (10 atoms, 4×4×4 k-mesh, bands at 1 k-point): 39 s on 16 vCPUs (Intel Xeon).", "r²SCAN single point, 4 runs: from 23 s (30 atoms, 9 k-points, cell with vacuum) to 84 s (40 atoms, 6 k-points, cell with vacuum) on 4 vCPUs, summing to 2.9 min.", "r²SCAN single point, 5 runs (cell with vacuum): from 15 s (60 atoms, 3 k-points) to 63 s (90 atoms, 8 k-points) on 16 vCPUs (AMD EPYC), summing to 2.8 min.", "HSE06 single point, 3 runs (cell with vacuum): from 37 s (30 atoms, 9 k-points) to 1.8 min (60 atoms, 3 k-points) on 16 vCPUs (AMD EPYC), summing to 4.1 min.", "r²SCAN relaxation in a fixed cell, 4 runs (6 k-points, cell with vacuum): from 31 s (40 atoms, 8 steps) to 1.7 min (90 atoms, 8 steps) on 16 vCPUs (AMD EPYC), summing to 3.5 min.", "r²SCAN single point with band energies, 2 runs (bands at 18 k-points, cell with vacuum): 77 s (60 atoms, 12 k-points) and 3.2 min (90 atoms, 8 k-points) on 16 vCPUs (AMD EPYC).", "Together these used 6.7 vCPU-hours and 9 s of an H100.", "These runs were for 3 cuts of its faces together."]}}